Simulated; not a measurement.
{"formula": "SrGa2SnO6", "space_group": "R-3", "property": "spin–orbit splittings at the band edges", "method": {"name": "r²SCAN with spin–orbit coupling", "program": "dft", "known_error": "In our tests on 11 semiconductors with no atom heavier than tellurium, r²SCAN's split-off energies were typically 5% under the measured ones (in Carrier and Wei, arXiv:cond-mat/0403409), while its gaps are usually too narrow, and its spin splittings have had only one test against measurement (Sakano et al., arXiv:1205.3005)."}, "notes": ["The bands, and so the gap, were made self-consistent with spin–orbit coupling, with no atom moved.", "The crystal has an inversion, which with time reversal keeps every level twofold, so no band's spins are split.", "Coordinates of k are in the reciprocal axes of the conventional cell.", "The remaining notes are on the crystal's structure and ground state.", "The gap in r²SCAN is typically 20 to 30% too narrow, by our tests."], "values": {"r²SCAN_gap_without_the_coupling_eV": 3.86, "r²SCAN_gap_with_the_coupling_eV": 3.86, "valence_top_at": "near k = (0.21, 0.21, 0.12)", "conduction_bottom_at": "Γ", "valence_spin_splitting_meV": 0, "valence_spin_splitting_coefficient_α_eV_Å": 0, "conduction_spin_splitting_meV": 0, "conduction_spin_splitting_coefficient_α_eV_Å": 0}, "structure": {"cell": {"a": 5.214, "c": 17.738}, "sites": [["Sr", "3a", 0, 0, 0], ["Ga", "6c", 0, 0, 0.1785], ["Sn", "3b", 0, 0, 0.5], ["O", "18f", 0.0044, 0.3236, 0.8925]], "relaxed_in": "r²SCAN", "starting_structure": "a calculated one from the Open Quantum Materials Database"}, "ground_state": {"method": "r²SCAN", "program": "dft", "energy_above_hull_meV_per_atom": 40, "magnetic_order": "none"}, "notes_on_the_results": {"notes": ["Without the coupling, neither edge is a threefold level that lies clear of the other bands, so no split-off energy is given."]}, "run_times": {"this_property": ["r²SCAN+SOC single point with band energies (10 atoms, 81 k-points, with a search for the band edges over many further k-points): 10 s on 16 vCPUs (AMD EPYC)."]}}